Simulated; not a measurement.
{"formula": "Zr6ZnSn", "space_group": "Pm-3", "property": "optical response and colour of a metal", "method": {"name": "r²SCAN", "program": "dft", "known_error": "In our tests on 21 metals, its reflectance near 633 nm missed the measured one by 4 percentage points in the median, but by 19 to 28 in copper, TiN and AuAl₂, and in an earlier test by 38 in VN."}, "notes": ["The spectrum is that of independent particles, without local fields or spin–orbit coupling. The free electrons' damping isn't calculated, but taken as 0.1 eV. The transitions between bands are smeared by 0.1 eV, and their lifetimes, which would smooth peaks and dips, are left out.", "A reflectance is a flat surface's at normal incidence, and the colour is that of its mirror reflection in daylight. They and ε are means over polarisations. The film is free-standing and has that mean ε, and the sunlight is AM1.5G. The sphere is far smaller than the wavelength, and a value for a range is a mean over photon energy.", "The lowest plasmon is taken as the first energy at which ε₁ rises through zero with an ε₂ under 2, or under 5 if that zero is sharp. The strongest peak of energy loss can lie far higher. Over 8 eV ε₁ often grazes zero, so the plasmon can be many eV wide, and another zero could have counted. Its energy hasn't been tested against measurement."], "structure": {"cell": {"a": 5.569}, "sites": [["Zr", "6f", 0.2453, 0, 0.5], ["Zn", "1a", 0, 0, 0], ["Sn", "1b", 0.5, 0.5, 0.5]], "relaxed_in": "r²SCAN", "starting_structure": "a calculated one from the Alexandria database"}, "values": {"unscreened_plasma_energy_of_free_electrons_eV": 3.34, "lowest_plasmon_eV": 15.95, "interband_onset_eV": null, "reflectance_percent": {"450 nm": 60, "550 nm": 62, "633 nm": 65, "650 nm": 65}, "permittivity_at_633_nm": {"ε1": -10, "ε2": 24}, "interband_ε2": {"0.5 eV": 114, "0.75 eV": 77, "1 eV": 55, "1.25 eV": 47, "1.5 eV": 29, "2 eV": 23, "3 eV": 10, "5 eV": 7.6}, "plasmonic_quality_−ε1/ε2_at_633_nm": 0.41, "colour_CIELAB": {"L*": 83, "a*": 1, "b*": 3, "C*": 3}, "sunlight_absorbed_by_an_opaque_piece_percent": 34, "daylight_through_a_10_nm_film_percent": 22, "absorption_of_a_small_sphere_in_water_um2_per_um3": {"400 to 700 nm": 17, "700 to 1350 nm": 3.8}, "mean_interband_ε2_from_800_to_2500_nm": 62}, "ground_state": {"method": "r²SCAN", "program": "dft", "energy_above_hull_meV_per_atom": 44, "magnetic_order": "none"}, "notes_on_the_results": {"notes": ["The mean ε₁ first rises through zero at 0.37 eV, but with an ε₂ of 114 that is too damped to count as a plasmon. The lowest zero that is sharp, or has little loss, is the plasmon at 15.95 eV.", "The mean ε₂ of the transitions between bands is already over 1 at 0.3 eV, the lowest energy that is looked at, so no onset is given. A clear window, in which it stays under 1 just above the plasmon, is looked for only where the plasmon lies under 5 eV.", "The absorption of a small sphere of it in water has no strong, clear peak between 0.5 and 5 eV, but rises to 61 μm² per μm³ by 5 eV. The sphere's plasmon needs ε₁ near −3.5 and a small ε₂."]}, "run_times": {"this_property": ["r²SCAN single point with independent-particle optics (8 atoms, 432 k-points, 132 bands, k·p interpolation between the k-points): 60 s on 4 vCPUs (AMD EPYC)."]}}